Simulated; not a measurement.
{"formula": "Fe2Ni8B", "space_group": "Immm", "property": "magnetocrystalline anisotropy and orbital moments", "method": {"name": "r²SCAN with spin–orbit coupling, in the projected form, by second variation, summed by tetrahedra", "program": "dft", "known_error": "On 20 ferromagnetic metals in our tests, given their measured structures and orders, it had the measured easy direction for 16 and the anisotropy constant within a factor of two for 10, but another order can reverse its sign. r²SCAN has no unique form for spins that can tilt. On 60 random magnets with small cells, in the DFT code but with smearing, older PAW data and coarser k-meshes, the spin–orbit part in its multicollinear form, which we trust less, differed from the projected form's by a median of 21%, and had the other sign for 6. In the projected form, second variation came within 10% of self-consistent runs for 56 of the 58 of those that had both."}, "notes": ["The anisotropy field is 2K/M, the magnetic hardness is √(K/μ₀M²), and the bound on the energy product is for a coercivity as large as that field.", "The anisotropy is for 0 K, and includes the dipolar energy. We haven't tested the orbital moments against measurements.", "An element's sites are numbered as they come in the structure.", "The remaining notes are on the crystal's structure and ground state.", "r²SCAN puts the magnetic metals Cr, Fe and Co too low in energy beside many of their compounds, so one that has been made can seem unstable, most of all where that element is among its competing phases.", "r²SCAN can give a metal moments that are too large, or that the real one lacks, and can choose the wrong order."], "values": {"anisotropy_constant_MJ_per_m3": 0.58, "anisotropy_energy_meV_per_magnetic_atom": 0.042, "easy_axis": "a", "hard_axis": "c", "direction_is_clear_of_the_k_point_error": true, "anisotropy_field_T": 1.4, "magnetic_hardness_parameter": 0.84, "bound_on_the_energy_product_kJ_per_m3": 206, "spin_magnetisation_T": 1.02, "orbital_moments_μB": {"spins along a": {"Fe": 0.052, "Ni1": 0.033, "Ni2": 0.042, "Ni3": 0.024}, "spins along b": {"Fe": 0.051, "Ni1": 0.031, "Ni2": 0.037, "Ni3": 0.022}}}, "structure": {"cell": {"a": 3.983, "b": 4.977, "c": 11.638}, "sites": [["Fe", "4i", 0, 0, 0.1877], ["Ni", "4g", 0, 0.2513, 0], ["Ni", "4j", 0.5, 0, 0.3152], ["Ni", "8l", 0, 0.2523, 0.3729], ["B", "2c", 0.5, 0.5, 0]], "relaxed_in": "r²SCAN", "starting_structure": "a calculated one from the Alexandria database"}, "ground_state": {"method": "r²SCAN", "program": "dft", "energy_above_hull_meV_per_atom": 122, "magnetic_order": "ferromagnetic"}, "notes_on_the_results": {"notes": ["Spin–orbit coupling is added to the collinear state by second variation. In r²SCAN the spin moments within atomic spheres are Fe 3.12, Ni1 0.59, Ni2 0.70, Ni3 0.54, B −0.08 μB. The magnetic atoms are taken to be those of Fe, Ni1, Ni2 and Ni3.", "The easiest direction is a. Spins along b cost 0.042 meV per magnetic atom more, and along c, the hardest, 0.046. The barrier between the first two is K = 0.58 MJ/m³, to within about 0.01 from the k-points and how they are summed.", "In meV per magnetic atom, the energy along b less that along a is made of +0.042 from spin–orbit coupling in second variation with smearing, +0.000 from removing the smearing and −0.001 from the dipolar fields between the atoms (without a sample's shape). Half the change in each element's spin–orbit energy is Fe −0.011, Ni +0.052, B +0.000. That splits what two elements cause together equally between them, and would add up to the first part if second order were exact.", "Orbital moments are means over a site's atoms, projected on orthogonalised (Löwdin) atomic orbitals, in second variation, and positive where parallel to the atom's spin.", "The dipolar part is summed over the spin density of the run without spin–orbit coupling. It leaves out each atom's field on itself, taking an atom to be all the points that lie nearest to it.", "In its projected form, r²SCAN sees the spin density only along the direction that is being tested, so a tilt of the spins away from that direction has no exchange field.", "The finest k-mesh has 3,072 points. The directions' energies are summed on it by tetrahedra, which have no smearing but converge more slowly with the k-mesh. The density, the spin and orbital moments and the elements' shares have a Gaussian smearing of 0.1 eV. The PAW data and the cutoff, of 561 eV, are the defaults of the DFT code."]}, "run_times": {"this_property": ["r²SCAN single point (11 atoms, 384 k-points, spin-polarised): 82 s on 8 vCPUs (Intel Xeon).", "NumPy and SciPy, dipolar sum over the spin density: 11 s on 8 vCPUs (Intel Xeon).", "r²SCAN single point with force-theorem magnetic anisotropy, continued from the converged state, 2 runs (11 atoms, 384 k-points, spin-polarised): 4.0 min and 14 min (3,072-point k-mesh for the non-self-consistent bands) on 8 vCPUs (Intel Xeon).", "Together these used 2.6 vCPU-hours."]}}